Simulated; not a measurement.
{"formula": "Ni3PtO6", "space_group": "R3", "property": "relaxed structure and formation energy", "method": {"name": "r²SCAN+U (U = 2.4 eV on Ni)", "program": "dft", "known_error": "On oxides and halides with a U in our tests, it missed measured formation enthalpies by 0.03 eV per atom and volumes by 1% on average. Its competing phases and elements may have used one too. Put on one zero, their energies agreed within 0.13 meV per atom in nine of ten, but about one magnetic run in fifty ended in another state."}, "notes": ["A learned potential took the relaxation's first steps, and DFT finished it. No distortion of lower symmetry was looked for, except any that an order of spins or orbitals brings, so the crystal may be unstable against one.", "The values with spin–orbit coupling rest on a further run, with no atom moved and the spins started along c. All the others leave it out.", "The hull is built from a list of measured and predicted phases of these elements, in the same method. Most of those were relaxed by a learned potential and then loosely by DFT, which in a few left the potential's cell as it was.", "The energies of the metals with a U, and of O₂, F₂ and Cl₂, each have a shift that is fitted to measured formation enthalpies.", "A label such as Ni1 counts that element's sites, in the structure's order.", "The formation energy is relative to Ni's fitted energy, fcc Pt and O₂'s fitted energy.", "Our list of phases has no other structure of this formula, so none was compared.", "r²SCAN+U can choose the wrong magnetic order, or give one to a crystal that really has none."], "caution": "Some of these results are doubtful; see the notes after them.", "values": {"formation_energy_eV_per_atom": -0.95, "energy_above_hull_meV_per_atom": 17, "band_gap_eV": 0.0, "states_at_fermi_level_per_eV_per_atom": 0.17, "unenhanced_sommerfeld_coefficient_mJ_per_K2_per_mol_of_atoms": 0.41, "density_g_per_cm3": 7.84, "volume_Å3_per_atom": 9.89, "magnetic_order": "ferromagnetic", "kind_of_order_is_decided_in_this_method": true, "net_moment_μB_per_formula_unit": 4.0, "formation_energy_with_spin_orbit_eV_per_atom": -0.959, "band_gap_with_spin_orbit_eV": 0.0, "states_at_fermi_level_with_spin_orbit_per_eV_per_atom": 0.21, "dimensions_of_bonding": 3, "is_polar": true, "nearest_neighbours_Å": {"Ni–O": 1.96, "Pt–O": 1.99}, "neighbours": {"Ni1": "6 O (3 at 1.96 and 3 at 1.99 Å) [NiO₆ octahedron, angles 84 to 98°]", "Ni2": "6 O (3 at 1.99 and 3 at 2.09 Å) [NiO₆ octahedron, angles 79 to 103°]", "Ni3": "6 O (3 at 1.96 and 3 at 2.08 Å) [NiO₆ octahedron, angles 79 to 101°]", "Pt": "6 O at 1.99 Å [PtO₆ octahedron, angles 83 to 99°]", "O1": "3 Ni (1 at 1.96, 1 at 1.99 and 1 at 2.08 Å) and 1 Pt at 1.99 Å", "O2": "3 Ni (1 at 1.96, 1 at 1.99 and 1 at 2.09 Å) and 1 Pt at 1.99 Å"}, "shortest_distances_of_other_pairs_Å": {"Ni–Pt": 2.69, "Ni–Ni": 2.7}, "lowest_mixture_of_other_formulas": [{"formula": "Ni7O8", "space_group": "Fm-3m", "share_of_atoms": 0.643, "formation_energy_eV_per_atom": -1.166, "structure_is_from": "our own calculations"}, {"formula": "PtO2", "space_group": "Pnnm", "share_of_atoms": 0.3, "formation_energy_eV_per_atom": -0.724, "structure_is_from": "the Materials Project"}, {"formula": "O2", "share_of_atoms": 0.057}], "energy_above_that_mixture_meV_per_atom": 17}, "structure": {"cell": {"a": 5.025, "c": 13.569}, "sites": [["Ni", "3a", 0, 0, 0], ["Ni", "3a", 0, 0, 0.199], ["Ni", "3a", 0, 0, 0.4926], ["Pt", "3a", 0, 0, 0.6906], ["O", "9b", 0.0106, 0.7014, 0.5961], ["O", "9b", 0.0283, 0.3614, 0.7606]], "relaxed_in": "r²SCAN+U (U = 2.4 eV on Ni)", "before_relaxation": {"source": "a calculated one from the Alexandria database", "space_group": "R3", "cell": {"a": 5.105, "c": 13.719}, "sites": [["Ni", "3a", 0, 0, 0], ["Ni", "3a", 0, 0, 0.2007], ["Ni", "3a", 0, 0, 0.4935], ["Pt", "3a", 0, 0, 0.6922], ["O", "9b", 0.0056, 0.7008, 0.5978], ["O", "9b", 0.0292, 0.3563, 0.7631]]}}, "notes_on_the_results": {"notes": ["The states at the Fermi level are averaged over about 0.1 eV. Its bands overlap so little that this average may be what gives it most of them, so they and the Sommerfeld coefficient are only rough.", "Through its 6 O, Ni1 shares a face with 1 Ni, edges with 3 Pt, and corners with 9 Ni (Ni–O–Ni 120 to 136°). Through its 6 O, Ni2 shares a face with 1 Ni, edges with 3 Ni, and corners with 3 Ni (Ni–O–Ni 120°) and 6 Pt. Through its 6 O, Ni3 shares a face with 1 Pt, edges with 3 Ni, and corners with 6 Ni (Ni–O–Ni 132 to 136°) and 3 Pt. Through its 6 O, Pt shares a face with 1 Ni, edges with 3 Ni, and corners with 9 Ni.", "The relaxed crystal is itself among the listed phases, one from Alexandria.", "The Ni ions lie on a symmetry axis and, by a rough count from the net moment, may have their d level partly filled, and no run started from a Jahn–Teller distortion that alternates from ion to ion. So r²SCAN+U could have missed a gap that needs such a distortion, or an order of the orbitals or charges.", "Occupations of the d shells' natural orbitals, out of 1 for each spin, with U = 2.4 eV on Ni: Ni1, majority 1.00 × 3, 0.88 × 2 and minority 1.00, 0.99 × 2, 0.22 × 2; Ni2, majority 0.99 × 3, 0.97 × 2 and minority 0.99 × 3, 0.17 × 2; Ni3, majority 0.99 × 3, 0.93 × 2 and minority 1.00, 0.99 × 2, 0.19 × 2.", "The electrons with a U may settle in several states, and this is the lowest that a search found in this cell.", "Any gap is under 0.05 eV, as the valence and conduction bands touch or nearly do.", "With spin–orbit coupling it has no gap, as the valence and conduction bands, of both spins together, overlap by at least 0.02 eV. Without it there is none, as they touch.", "The crystal comes out as a metal with its U, which suits insulators: a U favours moments, and an order of charges or orbitals that would open a gap can be missed."]}, "run_times": {"relaxation_and_ground_state": ["The learned potential PET-OMat, first guess at the structure, which DFT may not use (10 atoms): 7 s on 4 vCPUs (Intel Xeon).", "r²SCAN+U single point, 18 runs (10 atoms): from 10 s (4×4×4 k-mesh, spin-polarised, light settings) to 36 s (432 k-points, spin-polarised) on 4 vCPUs (AMD EPYC), summing to 5.9 min.", "r²SCAN+U single point, 25 runs (spin-polarised): from 9 s to 25 s (both of those: 20 atoms, 108 k-points, light settings) on 16 vCPUs (AMD EPYC), summing to 7.5 min.", "r²SCAN+U search for the lowest filling of the orbitals, 2 runs (10 atoms, 3×3×3 k-mesh, spin-polarised, light settings): 11 to 23 s each on 4 vCPUs (AMD EPYC).", "r²SCAN+U relaxation, 2 runs (10 atoms, 432 k-points, spin-polarised, 7 steps): 25 to 29 s each on 16 vCPUs (AMD EPYC).", "r²SCAN+U relaxation (10 atoms, 432 k-points, spin-polarised, 13 steps): 5.0 min on 16 vCPUs (AMD EPYC).", "r²SCAN+U single point with band energies, 6 runs (10 atoms, 10×10×10 k-mesh, spin-polarised): from 22 s (bands at 45 k-points) to 44 s (bands at 672 k-points) on 16 vCPUs (AMD EPYC), summing to 3.4 min.", "r²SCAN+U single point with density of states (10 atoms, 6×6×6 k-mesh, 12×12×12 k-mesh for the density of states, spin-polarised): 49 s on 16 vCPUs (AMD EPYC).", "r²SCAN+U+SOC single point with density of states (10 atoms, 6×6×6 k-mesh, 12×12×12 k-mesh for the density of states): 2.8 min on 16 vCPUs (AMD EPYC).", "r²SCAN+U+SOC single point with band energies (10 atoms, 6×6×6 k-mesh, bands at 16 k-points): 64 s on 16 vCPUs (AMD EPYC).", "Together these used 6.2 vCPU-hours."]}}